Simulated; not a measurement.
{"formula": "KCe2S4", "space_group": "Pnma", "property": "relaxed structure and formation energy", "method": {"name": "r²SCAN+rVV10", "program": "dft", "known_error": "On compounds with a large volume per atom in our tests, it missed measured formation enthalpies by 0.06 eV per atom and volumes by 1.7% on average. Its competing phases and elements may have used any of our builds. Put on one zero, their energies agreed within 0.13 meV per atom in nine of ten, but about one magnetic run in fifty ended in another state."}, "notes": ["The hull is built from a list of measured and predicted phases of these elements, in the same method. Most of those were relaxed by a learned potential and then loosely by DFT, which in a few left the potential's cell as it was.", "The states at the Fermi level are averaged over about 0.1 eV.", "A label such as Ce1 counts that element's sites, in the structure's order.", "The formation energy is relative to bcc K, fcc Ce and orthorhombic S₈.", "r²SCAN leaves the 4f electron of trivalent Ce at the Fermi level, which can make an insulator a metal. A partly filled 4f shell has several states in r²SCAN, and a calculation can end in one that is up to 0.1 eV per atom above the lowest.", "r²SCAN+rVV10 can give a metal moments that are too large, or that the real one lacks, and can choose the wrong order.", "The moment on Ce is the spin alone, without the orbital moment, which opposes the spin and is usually larger."], "structure": {"cell": {"a": 12.15, "b": 4.171, "c": 14.735}, "sites": [["K", "4c", 0.2484, 0.25, 0.1572], ["Ce", "4c", 0.0789, 0.25, 0.3927], ["Ce", "4c", 0.0738, 0.25, 0.8933], ["S", "4c", 0.0707, 0.25, 0.5791], ["S", "4c", 0.2876, 0.25, 0.8308], ["S", "4c", 0.3731, 0.25, 0.5122], ["S", "4c", 0.4874, 0.25, 0.2833]], "relaxed_in": "r²SCAN+rVV10", "before_relaxation": {"source": "a guess, made by putting other elements into another crystal's structure, and relaxing or resizing it with learned potentials", "space_group": "Pnma", "cell": {"a": 12.36, "b": 4.173, "c": 14.898}, "sites": [["K", "4c", 0.2461, 0.25, 0.1591], ["Ce", "4c", 0.0715, 0.25, 0.3906], ["Ce", "4c", 0.077, 0.25, 0.896], ["S", "4c", 0.0744, 0.25, 0.5763], ["S", "4c", 0.2911, 0.25, 0.8366], ["S", "4c", 0.3773, 0.25, 0.5148], ["S", "4c", 0.4835, 0.25, 0.2852]]}}, "values": {"formation_energy_eV_per_atom": -2.103, "energy_above_hull_meV_per_atom": 21, "cohesive_energy_eV_per_atom": 5.23, "band_gap_eV": 0.0, "states_at_fermi_level_per_eV_per_atom": 1.55, "unenhanced_sommerfeld_coefficient_mJ_per_K2_per_mol_of_atoms": 3.65, "density_g_per_cm3": 3.98, "volume_Å3_per_atom": 26.67, "magnetic_order": "antiferromagnetic", "kind_of_order_is_decided_in_this_method": true, "net_moment_μB_per_formula_unit": 0.0, "dimensions_of_bonding": 3, "is_polar": false, "nearest_neighbours_Å": {"Ce–S": 2.74, "K–S": 3.24}, "neighbours": {"K": "8 S at 3.24 to 3.45 Å", "Ce1 and Ce2": "6 S at 2.74 to 2.82 Å [CeS₆ octahedron, angles 80 to 110°]", "S1, S2 and S3": "3 Ce at 2.75 to 2.81 Å and 2 K at 3.24 to 3.33 Å", "S4": "3 Ce (2 at 2.74 and 1 at 2.82 Å) and 2 K at 3.29 and 3.45 Å"}, "lowest_mixture_of_other_formulas": [{"formula": "KCeS2", "space_group": "R-3m", "share_of_atoms": 0.49, "formation_energy_eV_per_atom": -2.144, "structure_is_from": "the Materials Project"}, {"formula": "Ce3S5", "space_group": "Pnma", "share_of_atoms": 0.327, "formation_energy_eV_per_atom": -2.321, "structure_is_by_analogy": true}, {"formula": "KCe2S6", "space_group": "Immm", "share_of_atoms": 0.184, "formation_energy_eV_per_atom": -1.72, "structure_is_by_analogy": true}], "energy_above_that_mixture_meV_per_atom": 21}, "notes_on_the_results": {"notes": ["DFT reaches this structure both by itself and after a learned potential has taken the relaxation's first steps. No distortion of lower symmetry was looked for, except any that an order of spins or orbitals brings, so the crystal may be unstable against one.", "Through its 6 S, each Ce shares edges with 4 Ce, and corners with 4 Ce (Ce–S–Ce 116 to 131°). That count leaves out K.", "Learned potentials relaxed some other structures of this formula and put them higher, and DFT didn't calculate them. The nearest is in space group Fd-3m, and is estimated to lie about 70 meV per atom higher.", "The relaxed crystal is itself among the listed phases, one built by analogy with a form of SrTb₂S₄.", "Its Fermi level lies less than 0.1 eV above a gap of about 1.0 eV, with 4 electrons between them for every 28 atoms, and less than 0.1 eV below a gap of about 0.6 eV, with 4 holes between them for every 28 atoms."]}, "run_times": {"relaxation_and_ground_state": ["The learned potential PET-MAD, first guess at the structure, which DFT may not use (28 atoms): 18 s on 4 vCPUs (AMD EPYC).", "r²SCAN+rVV10 single point, 122 runs: from 18 s (28 atoms, 60 k-points, light settings) to 4.0 min (28 atoms, 120 k-points, spin-polarised) on 16 vCPUs, summing to 2.9 h.", "r²SCAN+rVV10 relaxation, 7 runs (28 atoms, spin-polarised): from 93 s (24 k-points, 7 steps) to 7.6 min (120 k-points, 5 steps) on 16 vCPUs (Intel Xeon), summing to 30 min.", "r²SCAN+rVV10 single point, 6 runs (28 atoms, spin-polarised): from 3.6 min (12 k-points) to 60 min (120 k-points) on 16 vCPUs (Intel Xeon), summing to 2.9 h.", "r²SCAN+rVV10 single point (28 atoms, 120 k-points, spin-polarised): 46 min on 32 vCPUs (Intel Xeon).", "r²SCAN+rVV10 relaxation, 2 runs (28 atoms, spin-polarised): 29 min (60 k-points, 9 steps) and 46 min (120 k-points, 7 steps) on 16 vCPUs (Intel Xeon).", "r²SCAN+rVV10 relaxation, 2 runs (28 atoms, spin-polarised): 79 min (120 k-points, 5 steps) and 80 min (60 k-points, 12 steps) on 32 vCPUs (Intel Xeon).", "r²SCAN+rVV10 single point, with its SCF unconverged (28 atoms, 60 k-points, spin-polarised, light settings): 9.7 min on 16 vCPUs (Intel Xeon).", "r²SCAN+rVV10 single point with band energies (28 atoms, 120 k-points, bands at 84 k-points, spin-polarised): 40 min on 16 vCPUs (Intel Xeon).", "Together these used 242 vCPU-hours."]}}